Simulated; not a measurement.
{"formula": "Cu2C3N3H5I2", "space_group": "P-1", "property": "spin–orbit splittings at the band edges", "method": {"name": "r²SCAN with spin–orbit coupling", "program": "dft", "known_error": "In our tests on 11 semiconductors with no atom heavier than tellurium, r²SCAN's split-off energies were typically 5% under the measured ones (in Carrier and Wei, arXiv:cond-mat/0403409), while its gaps are usually too narrow, and its spin splittings have had only one test against measurement (Sakano et al., arXiv:1205.3005)."}, "notes": ["The bands, and so the gap, were made self-consistent with spin–orbit coupling, with no atom moved.", "The crystal has an inversion, which with time reversal keeps every level twofold, so no band's spins are split.", "Coordinates of k are in the reciprocal axes of the conventional cell.", "The remaining notes are on the crystal's structure and ground state.", "r²SCAN binds monovalent Cu in halides too weakly against divalent Cu and the metal, by 0.3 to 0.5 eV for each Cu atom in our tests against measurement. So it makes the real CuCl, CuBr and CuI unstable, and halides with less Cu too stable.", "r²SCAN+rVV10 puts Cu's and Ag's filled d levels too high, so such a compound's gap is typically 0.6 to 1.1 eV too narrow, and can close."], "values": {"r²SCAN_gap_without_the_coupling_eV": 2.17, "r²SCAN_gap_with_the_coupling_eV": 2.13, "valence_top_at": "zone-boundary point k = (0, 0.5, −0.5)", "conduction_bottom_at": "near k = (−0.38, 0.13, 0.29)", "valence_spin_splitting_meV": 0, "valence_spin_splitting_coefficient_α_eV_Å": 0, "conduction_spin_splitting_meV": 0, "conduction_spin_splitting_coefficient_α_eV_Å": 0}, "structure": {"cell": {"a": 7.745, "b": 8.319, "c": 8.13, "alpha": 115.98, "beta": 97.9, "gamma": 105.73}, "sites": [["Cu", "2i", 0.0944, -0.0126, 0.1316], ["Cu", "2i", 0.3445, 0.0102, 0.9377], ["C", "2i", -0.0006, 0.3454, 0.6275], ["C", "2i", 0.1684, 0.7255, 0.51], ["C", "2i", 0.2902, 0.2656, 0.61], ["N", "2i", 0.0003, 0.1157, 0.3545], ["N", "2i", 0.0986, 0.2434, 0.5375], ["N", "2i", 0.1627, 0.8647, 0.6746], ["H", "2i", 0.0544, 0.4562, 0.7764], ["H", "2i", 0.2899, 0.6868, 0.5001], ["H", "2i", 0.3005, 0.1243, 0.5468], ["H", "2i", 0.3257, 0.3306, 0.765], ["H", "2i", 0.3843, 0.3577, 0.5711], ["I", "2i", 0.2331, 0.3052, 0.1072], ["I", "2i", 0.3428, 0.8327, 0.1316]], "relaxed_in": "r²SCAN+rVV10", "starting_structure": "a measured one from the Crystallography Open Database"}, "ground_state": {"method": "r²SCAN+rVV10", "program": "dft", "energy_above_hull_meV_per_atom": 226, "magnetic_order": "none"}, "notes_on_the_results": {"notes": ["Without the coupling, neither edge is a threefold level that lies clear of the other bands, so no split-off energy is given."]}, "run_times": {"this_property": ["r²SCAN single point, 2 runs (30 atoms): 9 s (3×3×3 k-mesh) and 20 s (100 k-points) on 16 vCPUs (AMD EPYC).", "r²SCAN single point with band energies, 3 runs (30 atoms, 3×3×3 k-mesh): from 11 s (bands at 15 k-points) to 26 s (bands at 91 k-points) on 16 vCPUs (AMD EPYC), summing to 62 s.", "r²SCAN+SOC single point with band energies (30 atoms, 3×3×3 k-mesh, with a search for the band edges over many further k-points): 32 s on 16 vCPUs (AMD EPYC).", "Together these used 33 vCPU-minutes."]}}